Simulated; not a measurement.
{"formula": "BaCu2In", "space_group": "R-3m", "property": "plasma frequency and Fermi velocity", "method": {"name": "r²SCAN", "program": "The DFT code and BoltzTraP2 26.3.1", "known_error": "In our tests on 28 metals, its plasma frequencies missed the measured ones by 13% in the median and were mostly too high, most of all in the magnets Fe and FeSn, at 1.7 and 2.6 times the measured."}, "notes": ["BoltzTraP2 interpolated the bands from 264 irreducible k-points. The sums over the Fermi surface are at 300 K, without spin–orbit coupling. The plasma frequency is Drude's, unscreened. All electrons are taken to have one mean free path λ, which isn't calculated. Correlations that make electrons heavier are left out."], "structure": {"cell": {"a": 4.517, "c": 17.081}, "sites": [["Ba", "3a", 0, 0, 0], ["Cu", "6c", 0, 0, 0.186], ["In", "3b", 0, 0, 0.5]], "relaxed_in": "r²SCAN", "starting_structure": "a calculated one from the Alexandria database"}, "values": {"plasma_frequency_eV": 4.97, "rms_fermi_velocity_1e5_m_per_s": 6.82, "resistivity_times_mean_free_path_1e-16_ohm_m2": 15.3, "lowest_plasma_frequency_eV": 2.13, "highest_plasma_frequency_eV": 5.9, "resistivity_times_mean_free_path_along_best_axis_1e-16_ohm_m2": 11.3, "resistivity_times_mean_free_path_along_worst_axis_1e-16_ohm_m2": 53.4}, "ground_state": {"method": "r²SCAN", "program": "dft", "energy_above_hull_meV_per_atom": 86, "magnetic_order": "none"}, "notes_on_the_results": {"notes": ["The plasma frequency is 5.90 eV in the ab plane and 2.13 along c, with a root mean square of 4.97. On their own k-mesh, these sums have 0.51 states per eV and atom at the Fermi level.", "The resistivity times λ is 11.3 × 10⁻¹⁶ Ω m² in the ab plane and 53.4 along c, with a harmonic mean of 15.3."]}, "run_times": {"this_property": ["r²SCAN single point with band energies, 3 runs (4 atoms, 500 k-points): from 24 s (bands at 80 k-points) to 37 s (bands at 320 k-points) on 4 vCPUs (Intel Xeon), summing to 85 s.", "BoltzTraP2, band interpolation and Boltzmann transport, 2 runs (4 atoms, 3 bands): 8 s (80 irreducible k-points) and 8 s (264 irreducible k-points) on 4 vCPUs (AMD EPYC).", "Together these used 6.7 vCPU-minutes."]}}